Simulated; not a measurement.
{"formula": "Cu2MgSnS4", "space_group": "I-42m", "property": "piezoelectric response", "method": {"name": "r²SCAN, from the Berry phases and stresses of strained cells, the Born charges and the vibrations at Γ, at 0 K", "program": "dft", "known_error": "In our tests of r²SCAN on three crystals like wurtzite, d₃₃ was 2 to 20% from the measured one, and a soft crystal's coefficients, or those whose electrons' and atoms' parts largely cancel, can be much further off."}, "notes": ["The coefficients are the independent ones of one domain, in Voigt's notation, with x along a and y in the plane of a and b. e is for a held strain, and d for a free crystal.", "The values leave out spin–orbit coupling.", "The remaining notes are on the crystal's structure and ground state.", "r²SCAN puts Cu's and Ag's filled d levels too high, so such a compound's gap is typically 0.6 to 1.1 eV too narrow, and can close."], "structure": {"cell": {"a": 5.523, "c": 10.813}, "sites": [["Cu", "4d", 0, 0.5, 0.25], ["Mg", "2a", 0, 0, 0], ["Sn", "2b", 0, 0, 0.5], ["S", "8i", 0.2484, 0.2484, 0.3641]], "relaxed_in": "r²SCAN", "starting_structure": "a calculated one, made by putting other elements into a structure from the Materials Project or the Crystallography Open Database and relaxing it with the learned potential PET-OMat"}, "values": {"largest_longitudinal_e_C_per_m2": 0.27, "largest_longitudinal_d_pC_per_N": 3.7, "largest_shear_d_pC_per_N": 7.8, "size_of_hydrostatic_d_pC_per_N": 0.0, "largest_longitudinal_g_mV_m_per_N": 41.1, "largest_thickness_coupling_k2_percent": 0.7, "largest_shear_thickness_coupling_k2_percent": 2.4, "largest_clamped_film_e31f_C_per_m2": 0.28, "largest_harvesting_figure_GPa": 0.9, "e_C_per_m2": {"e14": -0.28, "e36": -0.15}, "d_pC_per_N": {"d14": -7.8, "d36": -3.7}, "elastic_constants_GPa": {"C11": 92.5, "C12": 63.9, "C13": 59.8, "C33": 92.4, "C44": 35.9, "C66": 41.5}}, "ground_state": {"method": "r²SCAN", "program": "dft", "energy_above_hull_meV_per_atom": 19, "magnetic_order": "none"}, "notes_on_the_results": {"notes": ["The longitudinal e is largest in size along (x, y, z) = (0.58, 0.58, 0.58), at −0.27 C/m². Of that, +0.59 comes from the electrons with the atoms held, and −0.86 from the atoms' shifts.", "A plate's most nearly longitudinal thickness vibration has a coupling k² of up to 0.7%, with the plate's normal along (x, y, z) = (0.57, 0.57, 0.58). Along it, the static permittivity with the cell held is 10.0, and the stiffness against stretching is 122 GPa. A shear thickness vibration's k² is up to 2.4%, with the normal along the lattice's [110]. Its motion is along (x, y, z) = (0.00, 0.00, 1.00), with an e of 0.28 C/m² in size and a stiffness at zero field of 35.9 GPa. The static permittivity along that normal is 9.9.", "In a film that its substrate holds in the plane, the transverse coefficient e₃₁,f, which is the charge on its faces for a stretch in the plane, is up to 0.28 C/m² in size, with the film's normal along (x, y, z) = (0.57, 0.57, 0.60). With that normal, e₃₁,f is +0.28 C/m² for a stretch along (x, y, z) = (−0.42, −0.42, 0.80), against +0.21 for one across that. Of the +0.28, −0.53 comes from the electrons with the atoms held, and +0.81 from the atoms' shifts. The harvesting figure e₃₁,f²/ε is up to 0.9 GPa, with the normal along a, where the film's relative permittivity is 9.9.", "In size, the largest longitudinal d is 3.7 pC/N, along (x, y, z) = (0.58, 0.58, 0.58). The largest voltage coefficient g of a plate with electrodes on its faces, which is d over the free crystal's permittivity, both along its normal, is 41.1 mV m/N, along (x, y, z) = (0.58, 0.58, 0.58). The largest shear coefficient of any cut is 7.8 pC/N in size, with the field along a, and the shear in the plane normal to the field. The crystal isn't polar, so an equal pressure on all sides gives no polarisation."]}, "run_times": {"this_property": ["r²SCAN DFPT Γ-point phonons, permittivity and Born charges with their ground state (8 atoms, 245 k-points, 980-point k-mesh for the density and further k-points of its own for the field's response): 80 s on 16 vCPUs (AMD EPYC).", "r²SCAN single point with Berry-phase polarisation, 3 runs (8 atoms, 8×8×8 k-mesh): 40 to 66 s each on 4 vCPUs (AMD EPYC), summing to 2.8 min.", "r²SCAN single point with Berry-phase polarisation, 2 runs (8 atoms, 8×8×8 k-mesh): 24 to 27 s each on 16 vCPUs (AMD EPYC).", "Together these used 46 vCPU-minutes."]}}